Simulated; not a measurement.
{"formula": "MnMoO4", "space_group": "I-4", "property": "orbital make-up of the electronic states", "method": {"name": "r²SCAN+U+rVV10 (U = 1.7 eV on Mn and 2.7 eV on Mo), with Löwdin's projections of the states", "program": "our DFT code", "known_error": "In our tests on eleven compounds of Cr to Ni, VASP's U, which acts on other orbitals than our DFT code's, gave the d states 1 to 9 points more of the valence edge, in one made the lowest empty state another band's, and moved the d states' centre up by up to 0.4 eV and the anion's p down by up to 0.6 in the five where those were compared, while another choice of orbitals often changes a share by 10 to 60% of itself."}, "notes": ["Our DFT code projects the states on free atoms' orbitals, made orthogonal by Löwdin's method, and our own script averages over energy, so counts and shares are approximate.", "A shell's centre is the mean energy of the middle 80% of its filled states, over all its element's atoms, and its marks are the means around their 10% and 90% points. Its count includes its share of the bonds, so a formally empty shell has one too.", "What a shell has below the lowest energy that is counted, as in the 2s bands of N, O and F, is left out, so its count can be short.", "Energies are from the valence-band top, and states are counted down to −12 eV. A shell may have gaps between its marks, so its centre is a mean and needn't be a level. Weight in a distant band can pull a mark far out, and the centre too.", "The U lowers the filled states of the shell that it acts on and raises the empty ones, so these figures depend on its size.", "The shares of the highest filled and the lowest empty state are means over any states that are degenerate with them. Those within 0.3 eV can differ, since a flatter band nearby can outweigh that state.", "The rest of the states lies in shells that aren't named, such as most elements' outer s, or in no orbital, as between the atoms. Most metals' empty p shells aren't projected on, so their neighbours' counts and shares take in part of that weight.", "The remaining notes are on the crystal's structure and ground state.", "In our tests on oxides of divalent Mn or Ni, the gap in r²SCAN with a U was mostly too narrow, by up to 1.8 eV.", "r²SCAN+U+rVV10 can choose the wrong magnetic order, or give one to a crystal that really has none."], "caution": "The crystal's structure or ground state is in some doubt; see the notes after the results.", "structure": {"cell": {"a": 6.145, "c": 8.688}, "sites": [["Mn", "2a", 0, 0, 0], ["Mo", "2c", 0, 0.5, 0.25], ["O", "8g", 0.0057, 0.2657, 0.1328]], "relaxed_in": "r²SCAN+U+rVV10 (U = 1.7 eV on Mn and 2.7 eV on Mo)", "starting_structure": "a calculated one from the Alexandria database"}, "values": {"filled_shells": {"Mn 3d": {"electrons_per_atom": 5.1, "centre_eV": -1.71, "lower_mark_eV": -4.7, "upper_mark_eV": -0.2}, "Mo 4d": {"electrons_per_atom": 3.4, "centre_eV": -4.66, "lower_mark_eV": -5.5, "upper_mark_eV": -2.9}, "O 2p": {"electrons_per_atom": 4.9, "centre_eV": -3.07, "lower_mark_eV": -5.3, "upper_mark_eV": -1.1}}, "shares_within_0.3_eV_of_the_valence_band_top_percent": {"Mn 3d": 56, "O 2p": 36, "Mo 4d": 3, "the rest": 5}, "shares_within_0.3_eV_of_the_conduction_band_bottom_percent": {"Mo 4d": 49, "O 2p": 32, "Mn 3d": 10, "the rest": 10}, "shares_of_the_highest_filled_state_percent": {"Mn 3d": 53, "O 2p": 40, "Mo 4d": 2, "the rest": 4}, "shares_of_the_lowest_empty_state_percent": {"Mo 4d": 48, "O 2p": 28, "Mn 3d": 15, "the rest": 9}}, "ground_state": {"method": "r²SCAN+U+rVV10", "program": "our DFT code", "energy_above_hull_meV_per_atom": 168, "magnetic_order": "antiferromagnetic"}, "notes_on_the_results": {"notes": ["The remaining notes are on the crystal's structure and ground state.", "The crystal's structure is within 0.1 Å of space group F-43m.", "The crystal lies 168 meV per atom above another structure of this formula, one from the Materials Project in space group P2/c.", "Another structure of this formula, a measured one (COD 1527061) in space group C2/m, lies 120 meV per atom below the crystal."]}, "run_times": {"this_property": ["Our DFT code, r²SCAN+U+rVV10 single point with density of states (12 atoms, 48 k-points, 567-point k-mesh for the density of states, spin-polarised): 47 s on 16 vCPUs (AMD EPYC)."]}}